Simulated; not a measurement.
{"formula": "ZnAs", "space_group": "Pbca", "property": "self-trapping of a carrier as a small polaron", "of": {"carrier": "electron"}, "method": {"name": "r²SCAN supercell at one k-point, searched from several distortions in PBEsol, with the carrier's self-interaction avoided by taking its energy from an orbital of the distorted, neutral cell and its forces from a run with a twentieth of it", "program": "VASP 6.6.1, with our DFT code for the permittivities", "known_error": "In 34 cases in oxides and halides, of which only three were free holes, it agreed with measurement on whether a carrier traps itself."}, "notes": ["A starting distortion around a single atom was calculated for Zn, and for no other element."], "structure": {"cell": {"a": 5.676, "b": 7.24, "c": 7.563}, "sites": [["Zn", "8c", 0.0361, 0.1149, 0.1333], ["As", "8c", 0.1367, 0.5738, 0.8991]], "relaxed_in": "r²SCAN", "starting_structure": "a measured one from the Crystallography Open Database"}, "values": {"trapping_energy_eV": 0.0}, "ground_state": {"method": "r²SCAN", "program": "our DFT code", "energy_above_hull_meV_per_atom": 23, "magnetic_order": "none"}, "notes_on_the_results": {"notes": ["The supercell has 64 atoms, and its images lie 11.4 Å apart. In that cell, at one mean-value k-point, away from Γ, VASP relaxed two starting distortions with PBEsol, in which none bound the electron, and then the likeliest of them with r²SCAN. In r²SCAN, at that k-point, the undistorted cell's lowest empty orbital is 52% on As and 48% on Zn, counting only what lies within spheres about the atoms, which would miss much of it if it is s-like.", "No self-trapped electron was found. From the likeliest starting structure it spread too far to count as localised in both functionals, even when the forces that it exerts on the atoms were artificially increased. So the trapping energy is given as 0. A large polaron, wider than the cell, isn't ruled out.", "The remaining notes are on the crystal's structure and ground state.", "At its size, the gap in r²SCAN is typically 20 to 40% too narrow, by our tests, and can be under half the real one."]}, "run_times": {"this_property": ["Our DFT code, r²SCAN single point (16 atoms, 36 k-points): 6 s on 4 vCPUs (Intel Xeon 6975P-C).", "Our DFT code, r²SCAN DFPT Γ-point phonons, permittivity and Born charges with their ground state (16 atoms, 72 k-points, 336-point k-mesh for the density and further k-points of its own for the field's response): 9 s on one H100 GPU."]}}